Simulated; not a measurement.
{"step": "Mo(C6H6)* → Mo(cyclo[CCHCHCHCHCH])* + H*", "abbreviations": {"C6H6": "benzene, C6H6"}, "face": "tetragonal MoSi₂(112)", "about": "Part of a network of reactions for the thermal atomic layer deposition of MoSi2 on itself. The slab was cut from the crystal at rev-vdW-DF2's lattice (a = 3.215, c = 7.867 Å), and is 8.3 Å thick, with its lowest 57% of atoms held and Si outermost. In rev-vdW-DF2 it had the lowest surface energy of 19 endings of 9 low-index faces that aren't polar, each in its smallest cell, at chemical potentials midway between those of the film's equilibria with its two neighbouring solids. In rev-vdW-DF2's tests of this slab with Cl, CO and an adatom, a finer k-mesh than the energies' moved an energy of adsorption by up to 0.02 eV (1.8%), a wider cell (where the site was the same) by 0.03 eV (2.3%), and more held layers by 0.09 eV (7.4%), where the percentages are of those energies' mean size. Its outer atoms shift off their symmetric places, in patterns that lie within 0.02 eV a cell of one another. The film is taken to be this form of the crystal, though it may grow in another, or be amorphous.", "method": "Plane-wave PAW DFT in our DFT code. rev-vdW-DF2 made the structures and vibrations, from starts that learned potentials proposed, and r²SCAN+rVV10, optB88-vdW and RPBE are single points on those structures. optB88-vdW is close kin to rev-vdW-DF2, so their agreement shows little, and RPBE has no dispersion, so it binds large fragments too weakly. A star marks what is adsorbed. Each fragment is alone in its cell on a clean face, where a film that grows is crowded and rough. Energies are electronic, with no zero-point energy unless they say so. The slab is Mo24Si60, with its lowest 48 atoms held, in a cell of 1.24 nm² by 25 Å, with a dipole correction. Its k-mesh is 2×2 shifted for structures and 3×3 for energies, which are extrapolated from a Gaussian smearing of 0.2 eV. Each energy had a search for lower electronic states. rev-vdW-DF2's also tested for a magnet, and the other methods have spin only where it found one. Wavenumbers are with the slab held still, so by the reduced mass the stretch of a bond to one of its atoms is too low, by up to about half where that atom is much the lighter. Reactants and products are each at their lowest found, and apart, from runs that aren't among those timed here. Atoms count as bonded within 1.22 times the sum of their covalent radii plus 0.1 Å, and hollows of different stacking aren't told apart.", "search": "The learned potential PET-MAD began 18 scans and 40 guesses with the bonds half made, and refined the lowest, which it also tried at 24 other places. Another learned potential climbed from 32 copies of the lowest tops. DFT tried 2 of the lowest paths, and a lower one may exist. Moves between sites and conformers are taken to be faster than the step. One calculator jumped between all these structures, which is the likely cause of any warning on its trajectory's energy.", "known_errors": ["Against 15 barriers of small molecules on Ru, Rh, Ir and NiAl, derived from measurements (three are those of functionals that match molecular beams, one of them RPBE), the mean absolute error was 0.41 eV (46% of the mean size) in rev-vdW-DF2, 0.50 (55%) in r²SCAN+rVV10, 0.35 (39%) in optB88-vdW and 0.16 (18%) in RPBE. On average rev-vdW-DF2 put the 7 from the gas 0.56 eV (77%) too low, the 5 splittings on the surface 0.29 eV (31%) too low and the 3 recombinations 0.28 eV (22%) too high. In rev-vdW-DF2, 29 differences between them of over 0.2 eV (0.87 on average) were 58% off, and 86% had the right sign. So rev-vdW-DF2 missed our pass mark (0.2 eV and 25%, with differences under 50% off and 85% right in sign). RPBE met it. Trends between faces are barely tested. No measured case had a halogen, a precursor or a large ligand, or was on Mo or a silicide.", "In all 26 whole reactions that were checked against tabulated enthalpies (of metal halides, carbonyls and RuO₄), all four methods put the way from the gaseous precursor to the film too far uphill, by a mean 1.6 to 1.9 eV a molecule (47% to 57% of the mean size). Their spread doesn't show this error, and how it's shared among the steps is unknown.", "A random 162 steps were searched again on PET-MAD alone, about three times as hard and from another seed. In rev-vdW-DF2 its top was over 0.1 eV lower (about 14% of a typical barrier) in 24, and that much higher in 11. Only 10 of the lower ones were converged saddles that lead to the products, and those were at most 0.5 eV lower.", "As a test of the program alone, VASP made r²SCAN+rVV10 single points on the same structures for 1099 steps of smaller fragments without spin. Its barriers differed from our DFT code's by a mean 0.004 eV (0.6% of their mean size), and by at most 0.03."], "outcome": "The top is a saddle that was converged on DFT's forces, with a negative curvature along its mode. DFT relaxations from its two sides gave the structures before and after it. Those could stop at 0.05 eV/Å, so either may be a shelf and no true minimum.", "top_above_the_reactants_eV": {"rev-vdW-DF2": 1.92, "r²SCAN+rVV10": 2.02, "optB88-vdW": 1.93, "RPBE": 1.96, "range": "0.10 eV, 5% of their mean size (0.10 eV without RPBE)"}, "reaction_energy_eV": {"rev-vdW-DF2": -0.16, "r²SCAN+rVV10": -0.24, "optB88-vdW": -0.17, "RPBE": -0.12, "range": "0.12 eV, 70% of their mean size (0.08 eV without RPBE)", "signs": "agree"}, "rates": {"about": "By transition-state theory, at kT/h over the highest in free energy of the top and the two sides, with no tunnelling, diffusion or count of equivalent paths. Where two fragments meet, a constant is per site, and is to be multiplied by both coverages. The adsorbate's atoms vibrate harmonically on a rigid slab, with imaginary modes and those under 50 cm⁻¹ raised to that, which understates the entropy of what is loosely bound.", "°C": [200, 300, 400], "forward": {"rev-vdW-DF2_zero_point_change_to_the_top_eV": -0.2, "rev-vdW-DF2_prefactor_over_the_top_at_300_°C_per_s": "6.1e+12", "log10_rate_constant_per_s": {"rev-vdW-DF2": [-5.6, -2.3, 0.0], "r²SCAN+rVV10": [-6.7, -3.2, -0.8], "optB88-vdW": [-5.7, -2.4, -0.1], "RPBE": [-6.0, -2.7, -0.3], "range": [1.1, 0.9, 0.8], "range_without_RPBE": [1.1, 0.9, 0.8]}}, "backward": {"rev-vdW-DF2_zero_point_change_to_the_top_eV": -0.1, "rev-vdW-DF2_prefactor_over_the_top_at_300_°C_per_s": "2.4e+13", "log10_rate_constant_per_s": {"rev-vdW-DF2": [-7.8, -4.0, -1.4], "r²SCAN+rVV10": [-9.8, -5.7, -2.8], "optB88-vdW": [-8.0, -4.2, -1.5], "RPBE": [-7.9, -4.1, -1.5], "range": [2.0, 1.7, 1.4], "range_without_RPBE": [2.0, 1.7, 1.4]}}}, "in_rev-vdW-DF2": {"apart": {"Mo(C6H6)*": "Mo to 2 Mo and 5 Si", "Mo(cyclo[CCHCHCHCHCH])*": "Mo to 2 Mo and 5 Si; C to 1 Si", "H*": "H to 1 Si"}, "along_the_path": {"before": {"eV_against_the_top_on_the_structures_mesh": -1.92, "parting_C2–H3_Å": 1.09, "bonded": "Mo to 2 Mo and 5 Si"}, "top": {"eV_against_the_top_on_the_structures_mesh": 0.0, "parting_C2–H3_Å": 1.84, "bonded": "Mo to 2 Mo and 5 Si; H to 1 Si"}, "after": {"eV_against_the_top_on_the_structures_mesh": -0.84, "parting_C2–H3_Å": 3.12, "bonded": "Mo to 2 Mo and 5 Si; C to 1 Si; H to 1 Si"}}, "at_the_top": {"bonds_to_the_slab_Å": {"Mo1–Si(s)": [2.54, 2.6, 2.61, 2.63, 2.67], "Mo1–Mo(s)": [3.21, 3.29], "H3–Si(s)": [1.64]}, "own_bonds_Å": {"Mo1–C2": 2.31, "Mo1–C4": 2.3, "C2–C4": 1.43, "Mo1–C6": 2.33, "C4–C6": 1.43, "Mo1–C8": 2.33, "C6–C8": 1.42, "Mo1–C10": 2.33, "C8–C10": 1.42, "Mo1–C12": 2.31, "C2–C12": 1.42, "C10–C12": 1.43}, "bader_charge_e": -0.26, "bader_charges_e": {"Mo1": 0.63, "C2": -0.21, "C4": -0.11, "C6": -0.12, "C8": -0.11, "C10": -0.12, "C12": -0.12}, "work_function_eV": {"clean": 4.58, "with_it": 4.08}, "d_band_centre_of_the_bonded_atoms_when_clean_eV": -0.28, "largest_move_of_a_slab_atom_Å": 0.29, "wavenumbers_cm-1": "762i 76 84 127 158 169 183 331 347 354 408 418 566 601 616 790 840 861 875 903 915 939 965 999 1009 1120 1126 1225 1280 1338 1361 1385 1434 1453 3025 3026 3063 3068 3103", "structure_Å": "Mo1 0.00 0.00 0.86; C2 1.54 0.95 2.30; H3 3.24 1.14 1.62; C4 0.28 1.57 2.52; H5 0.17 2.65 2.39; C6 -0.89 0.82 2.85; H7 -1.85 1.32 3.02; C8 -0.81 -0.60 2.96; H9 -1.71 -1.19 3.17; C10 0.44 -1.24 2.78; H11 0.52 -2.33 2.90; C12 1.59 -0.46 2.47; H13 2.54 -0.98 2.28; Si(s) -0.07 0.04 -1.74; Mo(s) -0.83 2.46 -1.15; Mo(s) 2.37 -0.72 -1.18; Si(s) -1.69 -1.61 -0.44; Si(s) 1.56 1.59 -0.37; Si(s) -2.35 0.82 0.00; Si(s) 0.78 -2.31 -0.05; Si(s) 4.01 0.93 0.19"}}, "run_times": ["a search for a fragment's poses with the learned potential PET-MAD (97 atoms): 752 s on 16 vCPUs (AMD EPYC).", "a search for a step's saddles with the learned potential PET-MAD (97 atoms): 1,691 s on 16 vCPUs (AMD EPYC).", "rev-vdW-DF2 search for a saddle and its ends in our DFT code, with the learned potential PET-MAD choosing the steps (97 atoms): 823 s on 16 vCPUs (Intel Xeon).", "rev-vdW-DF2 relaxation of a slab in our DFT code (84 atoms): 23 s on 16 vCPUs (AMD EPYC).", "rev-vdW-DF2 single point on a slab in our DFT code, with a search for lower electronic states, 3 runs (84 to 97 atoms): 16 to 324 s each on 16 vCPUs (AMD EPYC).", "r²SCAN+rVV10 single point on a slab in our DFT code, with a search for lower electronic states, 2 runs (84 to 97 atoms): 92 to 146 s each on 16 vCPUs (AMD EPYC).", "optB88-vdW single point on a slab in our DFT code, with a search for lower electronic states, 2 runs (84 to 97 atoms): 29 to 65 s each on 16 vCPUs (AMD EPYC).", "RPBE single point on a slab in our DFT code, with a search for lower electronic states, 2 runs (84 to 97 atoms): 41 to 44 s each on 16 vCPUs (AMD EPYC).", "searches for saddles and their ends with a learned potential, and not DFT (97 atoms): 7 s on one shared H100.", "rev-vdW-DF2 force constants of an adsorbate by finite differences in our DFT code, 3 runs (97 atoms): 398 to 631 s each on 16 vCPUs (AMD EPYC)."]}